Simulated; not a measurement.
{"formula": "LaNi2Ge", "space_group": "R-3m", "property": "plasma frequency and Fermi velocity", "method": {"name": "r²SCAN", "program": "The DFT code and BoltzTraP2 26.3.1", "known_error": "In our tests on 28 metals, its plasma frequencies missed the measured ones by 13% in the median and were mostly too high, most of all in the magnets Fe and FeSn, at 1.7 and 2.6 times the measured."}, "notes": ["BoltzTraP2 interpolated the bands from 819 irreducible k-points. The sums over the Fermi surface are at 300 K, without spin–orbit coupling. The plasma frequency is Drude's, unscreened. All electrons are taken to have one mean free path λ, which isn't calculated. Correlations that make electrons heavier are left out."], "structure": {"cell": {"a": 4.082, "c": 14.972}, "sites": [["La", "3a", 0, 0, 0], ["Ni", "6c", 0, 0, 0.198], ["Ge", "3b", 0, 0, 0.5]], "relaxed_in": "r²SCAN", "starting_structure": "a calculated one from the Alexandria database"}, "values": {"plasma_frequency_eV": 4.82, "rms_fermi_velocity_1e5_m_per_s": 5.25, "resistivity_times_mean_free_path_1e-16_ohm_m2": 12.2, "lowest_plasma_frequency_eV": 3.07, "highest_plasma_frequency_eV": 5.49, "resistivity_times_mean_free_path_along_best_axis_1e-16_ohm_m2": 9.45, "resistivity_times_mean_free_path_along_worst_axis_1e-16_ohm_m2": 28.8}, "ground_state": {"method": "r²SCAN", "program": "dft", "energy_above_hull_meV_per_atom": 27, "magnetic_order": "none"}, "notes_on_the_results": {"notes": ["The plasma frequency is 5.49 eV in the ab plane and 3.07 along c, with a root mean square of 4.82. On their own k-mesh, these sums have 0.58 states per eV and atom at the Fermi level.", "The resistivity times λ is 9.45 × 10⁻¹⁶ Ω m² in the ab plane and 28.8 along c, with a harmonic mean of 12.2."]}, "run_times": {"this_property": ["r²SCAN single point with band energies, 4 runs (4 atoms, 675 k-points): from 8 s (bands at 144 k-points) to 15 s (bands at 320 k-points) on 4 vCPUs (AMD EPYC), summing to 52 s.", "r²SCAN single point with band energies (4 atoms, 675 k-points, bands at 819 k-points): 9 s on 16 vCPUs (AMD EPYC).", "BoltzTraP2, band interpolation and Boltzmann transport, 3 runs (4 atoms, 3 bands): from 7 s (144 irreducible k-points) to 10 s (819 irreducible k-points) on 4 vCPUs (AMD EPYC), summing to 24 s.", "Together these used 7.5 vCPU-minutes."]}}